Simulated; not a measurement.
{"formula": "LiNbO3", "space_group": "R3c", "property": "refractive index and optical absorption", "method": {"name": "r²SCAN by independent particles, moved to HSE06's gap, without excitons, local fields, phonons or spin–orbit coupling", "program": "dft", "known_error": "In our tests on 54 crystals with direct gaps over 1.2 eV, it missed the refractive index measured below the gap by 3% on average, while Abbe numbers were about a quarter too high, and absorption near the edge was often only half the measured."}, "notes": ["The onsets share the error of HSE06's gap. In our tests on 35 oxides of early transition metals to which it gave over 4 eV, HSE06's gap was always wider than the measured one, mostly an edge of absorption, by 1.0 eV on average.", "The remaining notes are on the crystal's structure and ground state.", "In a wide-gap oxide of Ti, V, Nb, Ta, Mo or W, the gap in r²SCAN is typically 0 to 15% below the measured edge of absorption, by our tests."], "values": {"refractive_index_at_long_wavelengths": 2.17, "electronic_permittivity": 4.69, "refractive_index_at_589_nm": 2.23, "refractive_index_at_589_nm_by_polarisation": {"across c": 2.26, "along c": 2.16}, "birefringence_at_long_wavelengths": 0.098, "birefringence_at_589_nm": 0.107, "abbe_number": 26, "onset_of_direct_absorption_at_1_per_μm_eV": 5.1, "onset_above_band_gap_eV": 0.07, "onset_of_direct_absorption_at_10_per_μm_eV": 5.3, "direct_absorption_at_589_nm_per_μm": 0, "efficiency_of_an_ideal_solar_cell_0.5_μm_thick_by_direct_absorption_percent": 0.0}, "measured": ["The measured optical gap is 3.95 eV, taking the gap as indirect, at an unstated temperature, by optical absorption, on a near-stoichiometric single crystal, taken here to be of the form with space group R3c (Bhatt et al., Physica Status Solidi A, 2012).", "The measured electronic permittivity is 4.6, along c (quoted by Li et al., Scientific Reports, 2016).", "The measured refractive index is 2.13, for light of 1,550 nm polarised along c (quoted by Zhu et al., arXiv:2102.11956, 2021).", "The measured refractive index is 2.21, for light of 1,550 nm polarised in the basal plane (quoted by Zhu et al., arXiv:2102.11956, 2021).", "A measured optical gap includes the effect of vibrations, which usually narrow it, by as much as 1 eV in the widest gaps. The exciton's binding lowers it too, and only some calculations include that. It can lie above a calculated one where the gap is indirect or forbidden, or where it is read from a Tauc plot, which depends on the kind of transition that is assumed.", "An index that is measured with visible or near-infrared light lies above its long-wavelength limit, and the more so the nearer the light is to the gap.", "Measured: electronic permittivity 4.5 (single crystal, at 1060 nm, square of refractive index at 1.06 um).", "Measured: refractive index 2.2 (at 1550 nm).", "Measured: refractive index 2.2 (at 1500 nm, in the basal plane).", "Measured: refractive index 2.2 (trigonal, single crystal, at 633 nm, along c).", "Measured: refractive index 2.2 (average index).", "Measured: refractive index 2.29 (at 550 nm, in the basal plane, 300 K).", "Measured: refractive index 2.2 (along c, typical value).", "Measured: refractive index 2.2 (at 1060 nm, 298 K).", "Measured: size of the birefringence 0.086 (single crystal, at 633 nm).", "Measured: size of the birefringence 0.09 (single crystal, at 589 nm)."], "structure": {"cell": {"a": 5.138, "c": 13.885}, "sites": [["Li", "6a", 0, 0, 0], ["Nb", "6a", 0, 0, 0.218], ["O", "18b", 0.0448, 0.3436, 0.281]], "relaxed_in": "r²SCAN", "starting_structure": "a calculated one from the Materials Project"}, "ground_state": {"method": "r²SCAN", "program": "dft", "energy_above_hull_meV_per_atom": 0, "magnetic_order": "none"}, "notes_on_the_results": {"notes": ["Every transition is moved up by 1.03 eV, which makes the least direct gap 5.10 eV, as in HSE06. The band gap in HSE06 is 5.03 eV, and without phonons nothing is absorbed between the two.", "The transition across r²SCAN's least direct gap, at Γ, is weak: its Kane energy 2|p|²/m is 0.33 eV, as a mean over polarisations (0.50 across c and 0.00 along c). Several states lie at each end, and the Kane energy is summed over those at one end. The first transition at that point whose mean Kane energy is 1 eV or more lies 0.88 eV higher.", "The polarisations' onsets lie close together: their spread, from where one reaches 1 per μm to where all do, is 0.03 eV.", "Up to 12 eV, the mean ε₂, smoothed by 0.1 eV, has peaks of 8.8 at 5.8 eV, 10 at 6.6 eV and 5.8 at 10.2 eV.", "The remaining notes are on the crystal's structure and ground state.", "The crystal's relaxation began in space group P1 with 50 atoms in the primitive cell, and ended within 0.03 Å of the higher symmetry of space group R3c."]}, "run_times": {"this_property": ["HSE06 single point with band energies (10 atoms, 4×4×4 k-mesh, bands at 5 k-points): 29 s on 16 vCPUs (Intel Xeon).", "r²SCAN single point with independent-particle optics (10 atoms, 196 k-points, 70 bands, k·p interpolation between the k-points): 37 s on 4 vCPUs (AMD EPYC).", "r²SCAN single point with independent-particle optics (10 atoms, 196 k-points, 1 k-point for the optics, 27 empty bands): 12 s on 4 vCPUs (AMD EPYC).", "Together these used 11 vCPU-minutes."]}}